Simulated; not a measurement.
{"formula": "LaZrNbN3", "space_group": "P2_1/m", "property": "optical response and colour of a metal", "method": {"name": "r²SCAN", "program": "dft", "known_error": "In our tests on 21 metals, its reflectance near 633 nm missed the measured one by 4 percentage points in the median, but by 19 to 28 in copper, TiN and AuAl₂, and in an earlier test by 38 in VN."}, "notes": ["The spectrum is that of independent particles, without local fields or spin–orbit coupling. The free electrons' damping isn't calculated, but taken as 0.1 eV. The transitions between bands are smeared by 0.1 eV, and their lifetimes, which would smooth peaks and dips, are left out.", "A reflectance is a flat surface's at normal incidence, and the colour is that of its mirror reflection in daylight. They and ε are means over polarisations. The film is free-standing and has that mean ε, and the sunlight is AM1.5G. The sphere is far smaller than the wavelength, and a value for a range is a mean over photon energy.", "r²SCAN misplaces the f levels of La, so the transitions from or to them are unreliable.", "The lowest plasmon is taken as the first energy at which ε₁ rises through zero with an ε₂ under 2, or under 5 if that zero is sharp. The strongest peak of energy loss can lie far higher. Over 8 eV ε₁ often grazes zero, so the plasmon can be many eV wide, and another zero could have counted. Its energy hasn't been tested against measurement."], "values": {"unscreened_plasma_energy_of_free_electrons_eV": 2.62, "least_unscreened_plasma_energy_over_polarisations_eV": 1.78, "polarisation_of_plasmon_and_onset": "in the direction in which the crystal conducts best", "lowest_plasmon_eV": 13.72, "interband_onset_eV": null, "reflectance_percent": {"450 nm": 36, "550 nm": 33, "633 nm": 34, "650 nm": 35}, "permittivity_at_633_nm": {"ε1": 6.0, "ε2": 9.2}, "interband_ε2": {"0.5 eV": 32, "0.75 eV": 18, "1 eV": 15, "1.25 eV": 11, "1.5 eV": 13, "2 eV": 9.1, "3 eV": 9.6, "5 eV": 6.3}, "colour_CIELAB": {"L*": 65, "a*": 1, "b*": -3, "C*": 3}, "sunlight_absorbed_by_an_opaque_piece_percent": 59, "daylight_through_a_10_nm_film_percent": 42, "width_of_hyperbolic_range_eV": 0.0, "absorption_of_a_small_sphere_in_water_um2_per_um3": {"400 to 700 nm": 13, "700 to 1350 nm": 7.9}, "mean_interband_ε2_from_800_to_2500_nm": 16}, "structure": {"cell": {"a": 5.788, "b": 3.328, "c": 8.59, "beta": 103.38}, "sites": [["La", "2e", 0.1444, 0.25, 0.1915], ["Zr", "2e", 0.732, 0.25, 0.4504], ["Nb", "2e", 0.3798, 0.25, 0.8637], ["N", "2e", 0.0665, 0.25, 0.6536], ["N", "2e", 0.5334, 0.25, 0.6505], ["N", "2e", 0.7363, 0.25, 0.0152]], "relaxed_in": "r²SCAN", "starting_structure": "a calculated one from the Alexandria database"}, "ground_state": {"method": "r²SCAN", "program": "dft", "energy_above_hull_meV_per_atom": 18, "magnetic_order": "none"}, "notes_on_the_results": {"notes": ["The free electrons' plasma energy is 2.62 eV (3.3 along b, 2.5 at 33° from a and 1.8 at 46° from c). The plasmon is given for light polarised in the direction in which the crystal conducts best. That polarisation's ε₁ first rises through zero at 1.05 eV, but with an ε₂ of 9.7 that is too damped to count as a plasmon. The lowest zero that is sharp, or has little loss, is the plasmon at 13.72 eV.", "For light polarised in the direction in which the crystal conducts best, the ε₂ of the transitions between bands is already over 1 at 0.3 eV, the lowest energy that is looked at, so no onset is given. A clear window, in which it stays under 1 just above the plasmon, is looked for only where the plasmon lies under 5 eV.", "At 633 nm, depending on the polarisation, the reflectance runs from 32 to 39%, a contrast of 8 points by the unrounded values.", "Between 0.5 and 5 eV, a small sphere of it in water absorbs with its most prominent peak at 3.80 eV, where its cross-section for each volume is 32 μm² per μm³ and ε is 1.8 + 6.7i for the polarisation that absorbs most. The sphere's plasmon needs ε₁ near −3.5 and a small ε₂.", "From 0.3 eV, the lowest energy that is looked at, to 1.05 eV, ε₁ is negative for one polarisation and positive for another, and that is the widest of several such stretches. But to count as hyperbolic it has to be larger in size than ε₂ in both, and no such range is 0.05 eV wide. Within that stretch it comes nearest at 0.60 eV, where ε is −26 + 26i along b and 18 + 30i nearly perpendicular to the ab plane."]}, "run_times": {"this_property": ["r²SCAN single point with independent-particle optics (12 atoms, 396 k-points, 198-point k-mesh for the optics, 147 bands, k·p interpolation between the k-points): 41 s on 16 vCPUs (AMD EPYC)."]}}